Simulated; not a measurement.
{"formula": "NiPtS4", "space_group": "C2/m", "property": "one free layer's structure and bands, and the energy to peel it off the crystal", "method": {"name": "r²SCAN+rVV10, with HSE06 for the gap that is marked so", "program": "dft", "known_error": "In our tests its exfoliation energies lay within the wide scatter of measurements for three crystals and 35% under the one measurement for a fourth, the gaps of 11 monolayers were on average a fifth narrower than tunnelling spectra give on a substrate (which itself narrows them), and the ionisation energies of three dichalcogenides were within 0.15 eV of the usual values on a substrate, so that with the narrow gaps their affinities came out 0.4 to 0.6 eV too large, while wide-gap BN's ionisation energy was 1.5 eV too small. Those tests were all without HSE06."}, "notes": ["X lies along the layer's a, and Y along its b.", "The layer's other figures leave out spin–orbit coupling.", "The shortest contact between the crystal's layers is S–S.", "The layer was relaxed with about 14 Å of vacuum between its images, keeping its symmetry, and wasn't tested for distortions or unstable vibrations. Its cell is converged to about 0.3% by its stress, with any steps made between relaxations in fixed cells.", "The space group and the ground state are the bulk crystal's, as are the sizes of the errors in the later notes, though their warnings about the method hold for the layer too."], "caution": "Some of these results are doubtful; see the notes after them.", "structure": {"free_layer": {"layer_group_in_its_standard_setting": "p2/m11", "cell": {"a": 3.417, "b": 5.924, "gamma": 90.0}, "columns": ["element", "x", "y", "height_Å"], "atoms": [["Ni", 0.0, 0.0, 0.0], ["Pt", 0.5, 0.5, 0.0], ["S", 0.0, 0.6804, -1.243], ["S", 0.5, 0.1537, -1.19], ["S", 0.5, 0.8463, 1.19], ["S", 0.0, 0.3196, 1.243]], "relaxed_in": "r²SCAN+rVV10"}, "bulk_crystal": {"cell": {"a": 11.635, "b": 3.466, "c": 5.966, "beta": 120.49}, "sites": [["Ni", "2a", 0, 0, 0], ["Pt", "2d", 0, 0.5, 0.5], ["S", "4i", 0.1206, 0, 0.4403], ["S", "4i", 0.3821, 0, 0.0372]], "relaxed_in": "r²SCAN+rVV10", "starting_structure": "a calculated one from the Alexandria database"}}, "values": {"exfoliation_energy_meV_per_Å2": 21.6, "exfoliation_energy_meV_per_atom": 74, "layer_band_gap_eV": 0.86, "layer_gap_is_direct": null, "layer_least_direct_gap_eV": 0.93, "layer_least_direct_gap_at": "Y", "layer_band_gap_hse06_eV": 1.32, "layer_band_gap_with_spin_orbit_eV": 0.8, "layer_ionisation_energy_eV": 6.42, "layer_electron_affinity_eV": 5.56, "layer_magnetic_order": "none", "layer_thickness_between_outermost_nuclei_Å": 2.49, "layer_strain_when_freed_percent": {"least": -1.4, "greatest": -0.7}, "layer_spacing_in_the_crystal_Å": 5.01, "shortest_contact_between_layers_Å": 3.22}, "ground_state": {"method": "r²SCAN+rVV10", "program": "dft", "energy_above_hull_meV_per_atom": 78, "magnetic_order": "none"}, "notes_on_the_results": {"notes": ["The layer's gap comes out indirect, with its valence top at Γ and its conduction bottom at Y, but by under 0.1 eV, too little for the method to settle.", "In HSE06, by the DFT code, at the same positions and without spin–orbit coupling, the layer's gap is 1.32 eV, indirect by 0.16 eV. The crystal's gap in HSE06 is zero.", "In the DFT code's r²SCAN+rVV10, the layer's gap is 0.80 eV with spin–orbit coupling and 0.86 eV without."]}, "run_times": {"this_property": ["r²SCAN+rVV10 single point, 11 runs (6 atoms, 2,080 k-points): 19 to 28 s each on 16 vCPUs (AMD EPYC), summing to 4.5 min.", "r²SCAN+rVV10 single point, 3 runs (6 atoms, cell with vacuum): from 8 s (36 k-points) to 24 s (160 k-points) on 4 vCPUs, summing to 43 s.", "r²SCAN+rVV10 relaxation in a fixed cell, 4 runs (6 atoms, 160 k-points, cell with vacuum, 4 steps): 11 to 13 s each on 16 vCPUs (AMD EPYC), summing to 49 s.", "r²SCAN+rVV10 single point with band energies, 2 runs (6 atoms, 54 k-points, bands at 114 k-points, cell with vacuum): 8 to 9 s each on 16 vCPUs (AMD EPYC).", "r²SCAN+rVV10 single point with band energies, 4 runs (6 atoms, 54 k-points, cell with vacuum): from 11 s (bands at 29 k-points) to 20 s (bands at 46 k-points) on 4 vCPUs (AMD EPYC), summing to 57 s.", "HSE06 single point with band energies (6 atoms, 70 k-points, bands at 7 k-points): 22 s on 32 vCPUs (AMD EPYC).", "HSE06 single point with band energies (6 atoms, 135 k-points, bands at 5 k-points): 18 s on 16 vCPUs (AMD EPYC).", "HSE06 single point (6 atoms, 70 k-points): 20 s on 32 vCPUs (AMD EPYC).", "HSE06 single point (6 atoms, 135 k-points): 12 s on 16 vCPUs (AMD EPYC).", "r²SCAN+rVV10+SOC single point with band energies (6 atoms, 36 k-points, bands at 13 k-points, cell with vacuum): 7 s on 16 vCPUs (AMD EPYC).", "Together these used 2.1 vCPU-hours."]}}